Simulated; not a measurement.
{"material": "amorphous Co₆₄Zr₁₇B₁₂Fe₇", "nominal_atomic_percent": {"B": 12.0, "Co": 64.0, "Fe": 7.0, "Zr": 17.0}, "how_its_cells_were_made": "The learned potential PET-OMat-S 1.0 cooled 4 melts of about 100 atoms (starting temperature 2900 to 3600 K) at 80 to 98 K/ps, with its pressure corrected to DFT's, to 45% of their starting temperature, and then to 300 K in a few ps. VASP, in r²SCAN at one k-point, with collinear spin from a ferromagnetic start, then relaxed each glass's atoms and volume at 0 K. So fast a quench leaves more disorder than a real glass has, and the composition may really crystallise or unmix.", "cell": "Number 1 of 4. One cell's values scatter about the glass's.", "atoms_in_the_cell": {"B": 12, "Co": 64, "Fe": 7, "Zr": 17}, "structure": {"method": "A learned potential's quench, relaxed in r²SCAN by VASP.", "cubic_cell_side_angstrom": 10.67, "positions_angstrom": {"B": [[6.75, 7.59, 4.09], [1.14, 1.66, 6.28], [9.62, 4.64, 8.56], [7.64, 2.36, 4.16], [8.53, 6.73, 0.7], [0.69, 8.63, 3.07], [5.49, 8.9, 8.26], [10.66, 8.97, 6.38], [3.29, 8.59, 0.35], [6.2, 1.78, 10.32], [0.19, 1.16, 4.8], [2.37, 4.65, 6.9]], "Co": [[5.34, 6.2, 4.84], [4.94, 4.87, 2.61], [6.06, 9.94, 6.6], [3.14, 3.49, 0.42], [9.59, 4.74, 6.51], [7.17, 5.69, 3.48], [1.73, 10.25, 6.64], [7.4, 5.55, 5.86], [7.85, 7.62, 2.29], [9.82, 5.81, 10.21], [3.15, 6.25, 8.32], [2.57, 9.47, 3.92], [1.35, 7.88, 7.45], [0.72, 3.36, 7.3], [0.14, 1.1, 8.76], [5.92, 0.18, 8.93], [7.23, 3.65, 2.54], [0.97, 5.86, 6.01], [10.66, 10.28, 10.66], [4.41, 2.31, 9.25], [5.59, 4.41, 9.65], [6.25, 9.52, 2.51], [1.93, 10.04, 9.2], [3.91, 10.47, 7.91], [4.03, 8.89, 2.13], [4.04, 0.03, 5.58], [7.22, 3.12, 6.14], [9.86, 1.73, 0.9], [2.73, 4.89, 2.6], [3.26, 5.01, 4.99], [9.03, 8.36, 10.32], [5.44, 7.17, 2.54], [7.69, 0.85, 7.02], [7.6, 4.81, 8.06], [5.17, 8.91, 4.46], [5.2, 1.62, 6.86], [1.07, 3.34, 1.86], [8.6, 4.2, 4.41], [7.38, 6.35, 9.69], [8.79, 0.64, 4.5], [7.54, 8.97, 8.37], [2.34, 1.15, 4.7], [9.09, 2.7, 8.04], [5.59, 6.85, 8.42], [6.71, 5.65, 1.11], [4.32, 0.4, 3.22], [10.11, 0.48, 6.65], [10.29, 9.46, 8.36], [9.54, 2.32, 3.1], [0.05, 9.84, 4.6], [1.0, 6.1, 3.53], [6.42, 0.67, 4.72], [7.69, 9.29, 4.33], [1.69, 9.46, 1.24], [10.38, 7.48, 1.61], [2.81, 3.98, 8.82], [1.38, 5.45, 0.76], [1.36, 7.92, 5.11], [3.28, 2.43, 2.49], [8.66, 9.36, 6.36], [5.4, 3.14, 1.04], [3.81, 8.43, 9.21], [3.07, 2.78, 6.32], [0.89, 5.52, 8.35]], "Fe": [[9.45, 2.48, 5.72], [3.41, 7.1, 3.86], [2.37, 1.56, 8.2], [6.7, 7.73, 6.32], [1.93, 1.38, 10.64], [6.67, 2.54, 8.41], [2.17, 7.34, 1.92]], "Zr": [[1.14, 0.81, 2.54], [6.98, 1.21, 1.99], [4.07, 6.16, 0.2], [8.01, 3.59, 10.53], [4.2, 0.35, 0.45], [1.1, 7.65, 9.99], [3.77, 7.98, 6.48], [6.28, 8.55, 0.08], [5.06, 2.89, 4.33], [9.27, 9.74, 2.16], [4.94, 4.58, 7.13], [9.36, 7.06, 7.81], [1.02, 3.56, 4.51], [8.34, 0.45, 9.67], [9.41, 7.24, 4.49], [0.49, 3.44, 10.01], [9.65, 4.99, 2.1]]}}, "density": {"method": "The volume that VASP's r²SCAN gave after the learned potential's quench.", "known_error": "Against 31 measured amorphous metals it was 3% high on average, and its root-mean-square error in a change was 9%.", "g_per_cm3": 7.99}}